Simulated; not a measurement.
{"formula": "Ni3CuGa2", "space_group": "P4/mmm", "property": "orbital make-up of the electronic states", "method": {"name": "r²SCAN, with Löwdin's projections of the states", "program": "our DFT code", "known_error": "In our tests on 61 crystals, our DFT code and VASP agreed within 0.05 eV on a centre and 1 point on a share nine times in ten, but another choice of orbitals often changes a share by 10 to 60% of itself, and typically moves a centre by 0.1 eV, or by 0.3 for an early metal's d and 0.7 for a metal's p."}, "notes": ["Our DFT code projects the states on free atoms' orbitals, made orthogonal by Löwdin's method, and our own script averages over energy, so counts and shares are approximate.", "A shell's centre is the mean energy of the middle 80% of its filled states, over all its element's atoms, and its marks are the means around their 10% and 90% points. Its count includes its share of the bonds, so a formally empty shell has one too.", "Energies are from the Fermi level, and states are counted down to −12 eV, or −17 for Ga 4s and Ga 4p. A shell may have gaps between its marks, so its centre is a mean and needn't be a level. Weight in a distant band can pull a mark far out, and the centre too.", "Densities of states are of both spins, and are converged to about 5%, except beside narrow peaks and in dips. Those at the Fermi level are averaged over about 0.1 eV, so beside a steep edge they take in its tail.", "The rest of the states lies in shells that aren't named, such as most elements' outer s, or in no orbital, as between the atoms. Most metals' empty p shells aren't projected on, so their neighbours' counts and shares take in part of that weight."], "caution": "The crystal's structure or ground state is in some doubt; see the notes after the results.", "values": {"filled_shells": {"Ni 3d": {"electrons_per_atom": 8.9, "centre_eV": -2.07, "lower_mark_eV": -3.9, "upper_mark_eV": -0.9}, "Cu 3d": {"electrons_per_atom": 9.7, "centre_eV": -3.02, "lower_mark_eV": -4.3, "upper_mark_eV": -1.4}, "Ga 4s": {"electrons_per_atom": 1.1, "centre_eV": -7.82, "lower_mark_eV": -10.8, "upper_mark_eV": -3.9}, "Ga 4p": {"electrons_per_atom": 2.5, "centre_eV": -4.7, "lower_mark_eV": -9.0, "upper_mark_eV": -1.5}}, "states_at_the_fermi_level_per_eV_per_atom": 0.47, "mean_states_per_eV_per_atom_in_ranges_from_the_fermi_level": {"−1.5 to 0 eV": 1.06, "−0.3 to 0 eV": 0.43, "0 to 0.3 eV": 0.49, "0 to 1.5 eV": 0.34}, "shares_at_the_fermi_level_percent": {"Ni 3d": 62, "Ga 4p": 18, "Cu 3d": 4, "Ga 4s": 3, "the rest": 13}, "states_at_the_fermi_level_per_eV_per_atom_of_its_element": {"Ni 3d": 0.58, "Cu 3d": 0.12, "Ga 4s": 0.042, "Ga 4p": 0.25}}, "structure": {"cell": {"a": 2.94, "c": 8.03}, "sites": [["Ni", "1a", 0, 0, 0], ["Ni", "2g", 0, 0, 0.3336], ["Cu", "1d", 0.5, 0.5, 0.5], ["Ga", "2h", 0.5, 0.5, 0.1752]], "relaxed_in": "r²SCAN", "starting_structure": "a calculated one from the Alexandria database"}, "ground_state": {"method": "r²SCAN", "program": "our DFT code", "energy_above_hull_meV_per_atom": 52, "magnetic_order": "none"}, "notes_on_the_results": {"notes": ["Within 1.5 eV of the Fermi level the density of states, per eV and atom and averaged over about 0.1 eV, is highest (3.15) at the lower end of that range. Within 1.5 eV of the Fermi level it is lowest (0.25) at the upper end of that range.", "The remaining notes are on the crystal's structure and ground state.", "Another structure of this formula, one from Alexandria in space group P-3m1, lies 30 meV per atom below the crystal."]}, "run_times": {"this_property": ["Our DFT code, r²SCAN single point with density of states (6 atoms, 720 k-points, 3,872-point k-mesh for the density of states): 69 s on 4 vCPUs (Intel Xeon)."]}}